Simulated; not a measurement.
{"formula": "Ag2CrO4", "space_group": "Pnma", "property": "relaxed structure and ground state", "method": {"name": "BLYP", "program": "dft", "in_general": "The crystal is relaxed with density functional theory in a plane-wave PAW code, using BLYP, a GGA functional, with spin. DFT starts from a learned potential's guess (PET-MAD or PET-OMat) where that lies near the starting structure, and from the starting structure too where the guess goes far. A few collinear magnetic orders are tried wherever a moment survives, and the relaxation keeps the starting symmetry unless such an order lowers it. All this is at 0 K, for perfectly ordered crystals, without zero-point energy, spin–orbit coupling, a Hubbard U or long-range dispersion forces."}, "values": {"volume_Å3_per_atom": 15.69, "density_g_per_cm3": 5.01, "formation_energy_eV_per_atom": -1.227, "band_gap_eV": 1.44, "least_direct_gap_eV": 1.48, "magnetic_order": "none"}, "structure": {"cell": {"a": 10.703, "b": 7.114, "c": 5.77}, "sites": [["Ag", "4a", 0, 0, 0], ["Ag", "4c", 0.1471, 0.25, 0.5439], ["Cr", "4c", 0.3227, 0.25, 0.0646], ["O", "4c", 0.1698, 0.25, 0.1345], ["O", "4c", 0.3397, 0.25, 0.7794], ["O", "8d", 0.1085, 0.5562, 0.6758]], "relaxed_in": "BLYP", "starting_structure": "a measured one from the Crystallography Open Database", "before_relaxation": {"space_group": "Pnma", "cell": {"a": 10.063, "b": 7.029, "c": 5.54}, "sites": [["Ag", "4a", 0, 0, 0], ["Ag", "4c", 0.134, 0.25, 0.4967], ["Cr", "4c", 0.3161, 0.25, 0.0161], ["O", "4c", 0.1506, 0.25, 0.0677], ["O", "4c", 0.3502, 0.25, 0.7211], ["O", "8d", 0.1155, 0.5647, 0.6417]]}}, "measured": ["The calculation began from the structure of COD 1509782 (Hackert and Jacobson, Journal of Solid State Chemistry, 1971, doi:10.1016/0022-4596(71)90072-7)."], "notes_on_the_results": {"notes": ["Relaxed Ag₂CrO₄: space group Pnma, 28 atoms in the primitive cell, 15.69 Å³ per atom, 5.01 g/cm³", "Neighbours: Ag1 has 6 O (2 at 2.24, 2 at 2.66 and 2 at 2.95 Å, the nearest two 180° apart) [AgO₆ octahedron, uneven bonds, angles 81 to 99°]. Ag2 has 4 O (2 at 2.34, 1 at 2.37 and 1 at 2.47 Å) [AgO₄, with angles of 88, 110, 118 and 137°]. Cr has 4 O (1 at 1.66 and 3 at 1.69 Å) [CrO₄ tetrahedron]. O1 has 1 Cr at 1.69 Å and 3 Ag (1 at 2.37 and 2 at 2.66 Å). O2 has 1 Cr at 1.66 Å and 3 Ag (1 at 2.47 and 2 at 2.95 Å). O3 has 1 Cr at 1.69 Å and 2 Ag at 2.24 and 2.34 Å. The shortest Ag–Cr distance is 3.34 Å and Ag–Ag 3.55 Å.", "DFT ends in this structure both from the starting structure and from a learned potential's guess.", "Formation energy: −1.227 eV per atom, from fcc Ag (space group Fm-3m), antiferromagnetic bcc Cr (space group Im-3m) and O₂ molecules.", "Magnetism: no moments survive from a start with parallel spins.", "Band gap (BLYP): 1.44 eV, indirect, from a point near k = (0, 0.27, 0.3) to a point near k = (0, 0, 0.4). At their nearest, the two edges' k-points lie 0.26 Å⁻¹ apart. The least direct gap is 1.48 eV, at a point near k = (0.06, 0.21, 0.37). Here k is in the reciprocal axes of the conventional cell."]}, "run_times": {"this_calculation": ["The learned potential PET-OMat, first guess at the structure, which DFT may not use (28 atoms): 11 s on 4 vCPUs (AMD EPYC).", "BLYP single point, 3 runs (28 atoms): from 34 s (24 k-points, spin-polarised) to 43 s (96 k-points) on 4 vCPUs (Intel Xeon), summing to 1.9 min.", "BLYP relaxation, 3 runs (28 atoms): from 22 s (18 k-points, 2 steps) to 41 s (24 k-points, 8 steps) on 4 vCPUs (Intel Xeon), summing to 93 s.", "BLYP single point with band energies, 2 runs (28 atoms, 24 k-points): 10 s (bands at 31 k-points) and 14 s (bands at 59 k-points) on 16 vCPUs.", "BLYP single point with band energies (28 atoms, 24 k-points, bands at 10 k-points): 31 s on 4 vCPUs (Intel Xeon).", "Together these used 23 vCPU-minutes."]}}